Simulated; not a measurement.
{"formula": "Na10YbSn12", "space_group": "I-43m", "property": "effective masses", "method": {"name": "r²SCAN without spin–orbit coupling or phonons, as the bare bands' conductivity masses, averaged over each edge's carriers at 300 K", "program": "The DFT code and BoltzTraP2 26.3.1"}, "notes": ["The distance to the next band is the least at one k-point, among the states within 0.1 eV of the edge.", "Spin–orbit coupling on its heavy atoms can change the masses markedly.", "Values are capped at 50 mₑ. A heavier mass is only rough, and the interpolation's noise can make it far too light.", "Coordinates of k are in the reciprocal axes of the conventional cell.", "The remaining notes are on the crystal's structure and ground state.", "r²SCAN binds trivalent Yb too weakly, by about 0.6 eV for each Yb atom beyond its usual error, and divalent YbCl₂ by 0.4, in our tests against measurement. It also puts Yb's filled 4f levels too high, which narrows the gap of a compound of divalent Yb or closes it.", "The ground state's band edges weren't searched for again with spin–orbit coupling, so its gap with that may be too wide. The ground state's two gaps alone don't show whether spin–orbit coupling has inverted the bands.", "With spin–orbit coupling a gap in r²SCAN is usually too narrow, unless the bands are inverted, so it needn't be nearer the real one than the gap without."], "caution": "Some of these results are doubtful; see the notes after them.", "values": {"electron_mass_mₑ": 0.58, "electron_density_of_states_mass_mₑ": 2.8, "effective_density_of_conduction_states_at_300_K_per_cm3": 1.2e+20, "conduction_bottom_at": "near k = (0.5, 0.5, 0.17)", "distance_to_the_next_conduction_band_eV": 0.22, "hole_mass_mₑ": "over 50", "hole_density_of_states_mass_mₑ": 47, "effective_density_of_valence_states_at_300_K_per_cm3": 8.2e+21, "valence_top_at": "P", "distance_to_the_next_valence_band_eV": 0.01}, "structure": {"cell": {"a": 11.194}, "sites": [["Na", "8c", 0.1941, 0.1941, 0.1941], ["Na", "12d", 0.25, 0.5, 0], ["Yb", "2a", 0, 0, 0], ["Sn", "24g", 0.0907, 0.0907, 0.7219]], "relaxed_in": "r²SCAN", "starting_structure": "a measured one from the Crystallography Open Database"}, "ground_state": {"method": "r²SCAN", "program": "dft", "energy_above_hull_meV_per_atom": 0, "magnetic_order": "none"}, "notes_on_the_results": {"notes": ["The valence band comes within 0.02 eV of its top at a point near k = (0.5, 0.5, 0.17) too.", "Holes, whose edge lies at P: 220 mₑ in all directions. Their band comes within 0.02 eV of that edge at a point near k = (0.5, 0.5, 0.17), where the gap counts as direct. Their density-of-states mass, with all bands and valleys, is 47.4 mₑ. At the edge's own wavevector, the next band lies 0.03 eV lower. Among the states within 0.1 eV of the edge, that vertical distance falls to about 0.01 eV.", "HSE06 puts the valence top at N, so the holes' masses may differ from these.", "With spin–orbit coupling the valence top is at H, so the holes' masses may differ from these.", "The gap of these bands, 0.55 eV, is well under HSE06's, 1.06, so their edges may be other states than the real ones, or have other shapes.", "The remaining notes are on the crystal's structure and ground state.", "At its size, the gap in r²SCAN is typically 20 to 40% too narrow, by our tests, and can be under half the real one."], "on_the_method": {"known_error": "We have no test on bands as narrow as its holes', whose masses depend strongly on the functional, and whose real carriers often hop as small polarons."}}, "run_times": {"this_property": ["r²SCAN single point with band energies, 2 runs (23 atoms, 32 k-points): 22 s (bands at 1 k-point) and 37 s (bands at 10 k-points) on 4 vCPUs.", "r²SCAN single point with band energies, 5 runs (23 atoms, 32 k-points): from 21 s (bands at 59 k-points) to 3.0 min (bands at 320 k-points) on 16 vCPUs, summing to 9.9 min.", "BoltzTraP2, band interpolation and Boltzmann transport (23 atoms, 14 bands, 399 irreducible k-points): 8 s on 4 vCPUs (AMD EPYC).", "Together these used 2.7 vCPU-hours."]}}